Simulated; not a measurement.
{"material": "amorphous Si₁₀Ge₆Te₄₉Se₃₅", "nominal_atomic_percent": {"Ge": 6.0, "Se": 35.0, "Si": 10.0, "Te": 49.0}, "how_its_cells_were_made": "A learned potential (a NEP) cooled 6 melts of about 100 atoms (starting temperature 1200 K) at 0.7 K/ps, under 0.3 GPa, and another, PET-MAD, annealed them. VASP, in r²SCAN+rVV10 without spin, then relaxed each glass's atoms and volume at 0 K. The melts were cooled under a load, which was chosen to bring six trial glasses near their measured densities. So fast a quench leaves more disorder than a real glass has, and the composition may really crystallise or unmix.", "caution": "Some of these results are doubtful; see the notes after them.", "cell": "Number 1 of 6. One cell's values scatter about the glass's.", "atoms_in_the_cell": {"Ge": 6, "Se": 35, "Si": 10, "Te": 49}, "structure": {"method": "A learned potential's quench, last relaxed in r²SCAN+rVV10 by our DFT code.", "cubic_cell_side_angstrom": 14.977, "positions_angstrom": {"Ge": [[5.79, 0.86, 13.09], [13.54, 4.0, 7.31], [2.73, 11.24, 7.88], [7.14, 12.7, 13.32], [9.78, 2.44, 3.4], [13.77, 14.42, 11.42]], "Se": [[12.32, 1.18, 10.63], [10.67, 3.95, 5.01], [11.72, 9.68, 14.1], [14.35, 14.74, 13.72], [4.06, 9.74, 9.19], [5.25, 11.59, 12.27], [7.72, 14.73, 12.27], [3.92, 0.65, 11.62], [0.46, 11.13, 8.65], [5.18, 7.03, 6.95], [8.85, 10.73, 1.16], [2.83, 1.85, 8.41], [8.94, 3.79, 1.64], [10.29, 0.86, 7.33], [6.42, 0.63, 8.64], [8.88, 11.32, 12.45], [0.27, 4.4, 8.92], [11.47, 4.38, 8.42], [2.99, 6.31, 10.01], [9.04, 2.11, 10.59], [12.76, 13.41, 8.1], [13.94, 1.67, 7.06], [7.95, 3.83, 7.34], [11.12, 13.33, 14.83], [14.25, 11.22, 0.17], [8.47, 11.88, 6.08], [1.02, 14.11, 6.43], [3.99, 13.19, 8.47], [9.29, 5.94, 10.61], [1.81, 10.44, 12.23], [1.43, 7.71, 7.2], [5.56, 3.71, 10.14], [12.87, 12.23, 11.67], [5.02, 14.66, 0.02], [0.83, 14.49, 10.22]], "Si": [[2.99, 14.85, 7.24], [10.13, 11.31, 14.38], [4.69, 1.64, 9.72], [0.06, 13.37, 8.39], [12.35, 0.7, 8.37], [0.88, 6.58, 9.14], [10.1, 3.14, 7.06], [7.39, 2.65, 9.22], [13.13, 12.8, 13.88], [3.47, 7.73, 8.26]], "Te": [[10.16, 4.1, 12.15], [6.64, 9.4, 3.68], [11.77, 9.74, 3.35], [1.85, 8.44, 13.76], [11.48, 6.29, 1.34], [8.74, 12.42, 8.51], [6.66, 9.95, 6.36], [11.33, 7.19, 4.31], [14.24, 5.16, 5.06], [12.17, 5.77, 13.54], [5.75, 6.06, 1.99], [3.58, 5.35, 5.53], [8.22, 7.22, 14.07], [0.31, 2.06, 2.59], [6.26, 3.31, 13.83], [2.64, 10.59, 5.37], [3.22, 12.3, 13.58], [3.43, 14.11, 3.28], [2.4, 1.6, 0.89], [10.48, 8.17, 12.39], [1.34, 3.29, 4.9], [11.63, 0.87, 2.49], [4.8, 12.07, 4.63], [10.21, 13.83, 3.77], [13.28, 10.64, 5.49], [3.53, 10.59, 0.99], [7.19, 12.82, 0.91], [8.02, 7.01, 3.32], [13.03, 3.13, 14.3], [2.34, 3.63, 13.92], [0.05, 3.12, 12.45], [4.35, 7.4, 13.38], [9.57, 8.4, 6.98], [5.78, 9.25, 0.1], [12.37, 7.94, 7.17], [2.73, 7.97, 2.94], [4.19, 0.88, 5.26], [7.01, 6.87, 11.63], [12.27, 9.03, 9.87], [5.23, 3.99, 3.71], [14.45, 6.12, 1.33], [14.95, 8.42, 2.89], [14.68, 7.95, 10.87], [6.95, 2.1, 1.29], [8.08, 0.71, 4.32], [13.36, 13.04, 3.92], [2.45, 5.87, 1.1], [9.14, 9.71, 9.32], [0.34, 12.69, 1.97]]}}, "density": {"method": "The volume that VASP's r²SCAN+rVV10 gave after the learned potential's quench.", "known_error": "It was about 4% under the measured density in 32 chalcogenide glasses and films.", "g_per_cm3": 4.81}, "thermal_conductivity": {"method": "Calculated by the harmonic theory of Allen and Feldman, in r²SCAN+rVV10 without spin, by our plane-wave PAW DFT code. That relaxed the cell's atoms again at its volume, to 0.003 eV/Å, and found its force constants by perturbation theory, at 300 eV and Γ. They were interpolated to 4×4×4 wavevectors. The long-ranged forces of the Born charges are left out in this cell, where the filled and empty levels at that k-point, which may be a defect's, lie within 0.5 eV, and the levels there are smeared by 0.05 eV. A mode's diffusivity sums its couplings to the others by the heat flux, and we gave that sum's delta function a Gaussian's standard deviation of 0.32 meV, which is four spacings of the lower half of the modes. The modes have Bose–Einstein statistics, and the structure is frozen at every temperature. Anharmonicity, the long free paths of sound waves, any electrons' heat and a film's interfaces are left out.", "known_error": "It usually reads low, and it failed its check on changes. For about 35 chalcogenide glasses and films at room temperature, it gave a median of about 0.75 of the measured value, and 0.6 to 1.15 for eight in ten. Most bulk selenides read about 0.7, as did Ge₂Sb₂Te₅, the best-measured film, while one laboratory's films and two Te-rich glasses mostly read high. It followed the changes among bulk Ge–Ga–Se glasses, but among like tellurides it did worse than assuming none. Other temperatures are unchecked, and many such glasses soften or crystallise below 600 K.", "cautions": ["Some of these results are doubtful; see the notes after them."], "at_300_k_w_per_m_k": 0.13, "along_x_y_and_z_at_300_k_w_per_m_k": [0.147, 0.128, 0.114], "by_temperature_w_per_m_k": {"100 K": 0.119, "150 K": 0.125, "200 K": 0.127, "250 K": 0.129, "300 K": 0.13, "400 K": 0.131, "500 K": 0.131, "600 K": 0.131}, "notes_on_the_results": {"cautions": ["In this cell, some interpolated modes away from Γ are imaginary, and are left out."]}}, "notes_on_the_results": {"caution": ["Some or all of this glass's cells have partly unmixed, into domains about as wide as a cell. So the values can depend on the cell's size, and needn't be a uniform glass's. "]}, "run_times": ["r²SCAN+rVV10 relaxation, perturbation theory and Allen–Feldman sums in our DFT code (100 atoms): 2,935 s on 16 vCPUs (AMD EPYC)."]}